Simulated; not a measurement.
{"formula": "La4Mg3Fe", "space_group": "P4/mmm", "property": "altermagnetism and spin splitting", "method": {"name": "r²SCAN", "program": "dft", "known_error": "Its classing of a given order agreed with a second analysis for all 137 antiferromagnets in our tests, so it is as sure as the calculated order and structure."}, "notes": ["These values belong to the calculated collinear order, which may well not be the real one, and another order would have others.", "The remaining notes are on the crystal's structure and ground state.", "r²SCAN puts the magnetic metals Cr, Fe and Co too low in energy beside many of their compounds, so one that has been made can seem unstable, most of all where that element is among its competing phases.", "r²SCAN can give a metal moments that are too large, or that the real one lacks, and can choose the wrong order."], "caution": "The crystal's structure or ground state is in some doubt; see the notes after the results.", "structure": {"cell": {"a": 3.837, "c": 16.215}, "sites": [["La", "2g", 0, 0, 0.1293], ["La", "2g", 0, 0, 0.3953], ["Mg", "1c", 0.5, 0.5, 0], ["Mg", "2h", 0.5, 0.5, 0.2595], ["Fe", "1d", 0.5, 0.5, 0.5]], "relaxed_in": "r²SCAN", "starting_structure": "a guess, made by putting other elements into a known structure and scaling its cell"}, "values": {"is_altermagnet": false, "largest_spin_moment_within_a_sphere_μB": 2.82}, "ground_state": {"method": "r²SCAN", "program": "dft", "energy_above_hull_meV_per_atom": 100, "magnetic_order": "antiferromagnetic"}, "notes_on_the_results": {"notes": ["In the calculated order, spins are parallel out to 15.82 Å, and opposed in all of the Fe–Fe pairs at 16.21 Å and in none at 16.28 Å. The real crystal's pattern can be another.", "It isn't an altermagnet, since a translation takes one spin's atoms to the other's, which makes the two spins' bands the same at every k-point. None of the orders that were searched is one.", "The remaining notes are on the crystal's structure and ground state.", "The crystal's relaxation moved far from the starting structure.", "In its magnetic order, a distortion strains the crystal by up to 0.2%, which is averaged out in the structure that is given.", "The search for the ground state has two passes, and its times and messages cover both. That descent is used where it ends clearly lower. The competing phases had no such descent, so a magnetic one may have a lower state too, which would raise the crystal against it.", "The filling of the orbitals can lower the symmetry, and so split sites and k-points that would be equivalent. The space group, polarity and names of k-points here are those of the structure with any slight distortion averaged out. To within 0.01 Å, the relaxed atoms themselves have the space group Cmmm."]}}